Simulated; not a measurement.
{"subject": "A step of wet etching: the Si–O bond of SiF₃–OSiH₃, attacked in water by F⁻, with 3 further water molecules", "context": "The cluster is a free molecule that stands for one site of SiO₂, with no lattice to hold it. The etchant is met in ammonium fluoride and buffered HF. Clusters and etchants are crossed systematically, so this needn't be a workable etch, and one step's rate isn't a film's etch rate.", "cluster_smiles": "F[Si:1](F)(F)[O:2][SiH3]", "etchant_smiles": "[F-:3]", "numbered_atoms": "1 is the centre, 2 leaves it, and 3 or an atom like it attacks. Protons on N, O, S and halogens are free to move, so the names are of the starting forms.", "total_charge": -1, "method": {"search": "A learned potential (OrbMol-v2), with a correction for the solvent that we fitted to DFT, searched at random for the complexes, intermediates and saddles, with protons passing directly or by way of the other molecules. It kept only paths on which the named etchant breaks the named bond, though a water may bind the centre too, and which leave the cluster's other bonds whole. So an attack by another of the molecules, on another bond or on a capping group may be faster. Most of that search ran on a quicker network that we taught to copy the potential, which then refined the lowest. All structures are closed shells, so no path by way of radicals, or of the solid's own electrons and holes, was searched.", "structures_and_vibrations": "B3LYP-D4 in PySCF, in a C-PCM continuum of water with SMD's radii (but at least 2 Å for metals), then converged the lowest candidates, followed each saddle downhill to both its ends by relaxations in short steps, and gave the vibrations, by differences of its forces. Its basis is def2-SVP on H to F, and def2-TZVP on heavier atoms without the main groups' f functions, with diffuse functions on N, chalcogens and halogens. Every structure, vibration and energy here is from DFT or beyond. ", "energies": "Final energies are single points by PySCF, in the def2-TZVPD basis with density fitting, in SMD's continuum of water at 25 °C, with SMD18's radii for Br and I and at least 2 Å for each metal. Elements past Kr have def2's scalar-relativistic core potentials, and there is no other relativity, no spin–orbit coupling and no counterpoise correction. The second continuum is C-PCM, with 1.2 times the van der Waals radii (1.32 Å for H, and at least 2.4 Å for metals) and no surface tensions. The values in a vacuum are on the same structures. There most ions with two or more negative charges don't bind their last electrons, which only the basis holds in. CCSD(T) is a composite estimate of its basis limit in a vacuum, with ωB97M-V's solvation energy added: Hartree–Fock in quadruple zeta, MP2's correlation extrapolated from triple and quadruple zeta (both by PySCF), and Psi4's DLPNO-CCSD(T) less its local MP2 in triple zeta, with its normal cut-offs, but for a tight one on pairs and looser ones on triples. The bases are jun-cc-pV(n+d)Z for H, B to F and Al to Cl, cc-pwCVnZ for the d block, and aug-cc-pwCVnZ less its highest diffuse shell for the heavier p block, with core potentials from Cu on. The d block's outer cores and the heavier p block's d shells are correlated, and other cores are frozen. On 14 small reactions of ours, the local approximation was 0.014 eV (0.6% of their mean size) from canonical CCSD(T) on average, and at most 0.04 eV (3%), and bound every complex a little too weakly.", "charges_and_bond_orders": "Charges, Wiberg's bond orders (both in intrinsic atomic orbitals) and frontier levels are ωB97M-V's in SMD. Atoms are numbered by their lines in that point's own structure, and angles are in degrees.", "free_energies": "A free energy adds to each method's energy the zero-point and thermal terms of a rigid rotor and harmonic oscillator, with Grimme's free-rotor entropy for soft modes, at 1 mol/L. Each state is the lowest arrangement that was found for it, with no symmetry number or entropy of conformers, so values are for one bond. Changes of conformer and of hydrogen bonds, the moves of protons away from an intermediate's centre or within the reactants' and products' complexes, and a metal's uptake of water are all taken to be fast.", "barriers_and_rates": "The barrier is the largest rise in free energy along the path, from the separate reactants, their complex, or any intermediate that is reached before that rise's top. B3LYP-D4, with estimated thermal terms, judges which minima off the path are so reached. But where such a minimum seemed deep enough to raise the barrier, and its way in lay within about 30 kJ/mol of that top, ωB97M-V at 25 °C settles it for all methods. Every method's barrier is along the path that is lowest by ωB97M-V, which needn't be its own lowest. Rates are Eyring's, with no tunnelling or recrossing. The continuum is that of pure water at 25 °C at every temperature, which is a rough stand-in for a hot or concentrated bath, and its own entropy is counted in the energy. Bringing molecules together costs a gas's entropy here, so a barrier from the separate reactants probably grows too fast with temperature, by roughly 15 kJ/mol in 100 K, and these rates give no reliable activation energy."}, "known_errors": "These calculations missed their check against measurements, in every method. On 31 measured rates of molecules in water, ωB97M-V's barriers are 13 kJ/mol (17%) off on average, which is over a hundredfold in rate. It orders 49 of 53 clearly different pairs of molecules' rates rightly, but its differences are about as far off as the measured ones are large. Against 19 etch rates of Si, Ge and their compounds, each taken as one site's barrier, it's 27 kJ/mol (30%) off, and orders only 16 of 21 clear pairs rightly, so it doesn't predict selectivities. Its 22 activation energies are 30 kJ/mol (51%) too low on average. No molecule tested an oxidation, fluoride's attack on Si, or any bond of Si or Ge but Si–O, and nothing tested HfO₂, ZrO₂, a low-k film or any III–V compound but AlN. For Si–O bonds, ωB97M-V's barriers are 13 kJ/mol (19%) too high on average for four methylsiloxanes with H₃O⁺ and OH⁻, but 30 (30%) too low against six etch rates of silica. In our own tests, three new searches in place of the one, with an earlier and less thorough way of following them up, moved 102 barriers by 4 kJ/mol (6%) on average, 13 of them by over 10, and by at most 26. Converging and vibrating the structures again in a triple-zeta basis on every atom moved 21 smaller cases' barriers by 1.2 kJ/mol (1.4%) on average, and by at most 4. The forces leave out the grid's response. Adding it, on a finer grid, moved 34 structures' free energies by 0.3 kJ/mol on average (0.4% of a typical barrier), and by at most 3.", "separate_reactants": {"about": "The zero of every level is the cluster alone at 1 mol/L, and the etchant together with its waters at 1 mol/L, each in the continuum.", "cluster": {"centre": "Si2", "centre's_charge": 2.16, "centre's_neighbours": [{"atoms": "Si2–O5", "group": "O(Si), which leaves", "length_ang": 1.569, "bond_order": 0.81, "charge": -1.02, "hydrogen_bonds_accepted": 0}, {"atoms": "Si2–F1", "group": "F", "length_ang": 1.585, "bond_order": 0.66, "charge": -0.57, "hydrogen_bonds_accepted": 0, "angle_from_the_leaving_atom": 112}, {"atoms": "Si2–F3", "group": "F", "length_ang": 1.586, "bond_order": 0.66, "charge": -0.57, "hydrogen_bonds_accepted": 0, "angle_from_the_leaving_atom": 112}, {"atoms": "Si2–F4", "group": "F", "length_ang": 1.586, "bond_order": 0.66, "charge": -0.57, "hydrogen_bonds_accepted": 0, "angle_from_the_leaving_atom": 112}], "highest_filled_eV": -11.712, "lowest_empty_eV": 0.612}, "etchant_with_its_waters": {"molecules": "F⁻ + 3 H₂O", "highest_filled_eV": -11.043, "imaginary_modes_counted_as_real_per_cm": ["44i"]}}, "mechanism": "associative: the centre takes a new group, and the bond breaks afterwards", "lowest_path_found": [{"point": "held point 1", "what": "No lower saddle was found for this part, in which Si2–F7 forms. In its place this is the structure relaxed with Si2–F7 held apart, from which DFT falls to the bonded side when it's let go.", "force_left_on_that_bond_eV_per_ang": 0.13, "free_energy_at_25_C_kJ_per_mol": {"ωB97M-V": 27.0, "PBE0-D3(BJ)": 30.9, "r²SCAN-D4": 24.1, "LC-ωPBE-D3(BJ)": 31.2, "CCSD(T)": 30.1, "ωB97M-V in C-PCM": 32.9}, "energy_without_thermal_terms_by_ωB97M-V_kJ_per_mol": -31.6, "centre": "Si2", "centre's_charge": 2.13, "centre's_neighbours": [{"atoms": "Si2–O5", "group": "O(Si), which leaves", "length_ang": 1.575, "bond_order": 0.81, "charge": -1.01, "hydrogen_bonds_accepted": 0}, {"atoms": "Si2–F1", "group": "F", "length_ang": 1.586, "bond_order": 0.66, "charge": -0.56, "hydrogen_bonds_accepted": 0, "angle_from_the_leaving_atom": 114}, {"atoms": "Si2–F3", "group": "F", "length_ang": 1.585, "bond_order": 0.66, "charge": -0.56, "hydrogen_bonds_accepted": 0, "angle_from_the_leaving_atom": 114}, {"atoms": "Si2–F4", "group": "F", "length_ang": 1.588, "bond_order": 0.66, "charge": -0.57, "hydrogen_bonds_accepted": 0, "angle_from_the_leaving_atom": 110}, {"atoms": "Si2–F7", "group": "F", "length_ang": 3.276, "bond_order": 0, "charge": -0.67, "hydrogen_bonds_accepted": 3, "angle_from_the_leaving_atom": 68}]}, {"point": "intermediate 1", "what": "an adduct", "molecules": "Si₂H₃OF₄⁻ + 3 H₂O", "free_energy_at_25_C_kJ_per_mol": {"ωB97M-V": -30.8, "PBE0-D3(BJ)": -24.2, "r²SCAN-D4": -31.2, "LC-ωPBE-D3(BJ)": -23.5, "CCSD(T)": -27.1, "ωB97M-V in C-PCM": -33.5}, "energy_without_thermal_terms_by_ωB97M-V_kJ_per_mol": -101.9, "centre": "Si2", "centre's_charge": 2.05, "centre's_neighbours": [{"atoms": "Si2–O5", "group": "O(Si), which leaves", "length_ang": 1.661, "bond_order": 0.67, "charge": -1.01, "hydrogen_bonds_accepted": 1}, {"atoms": "Si2–F1", "group": "F", "length_ang": 1.633, "bond_order": 0.6, "charge": -0.6, "hydrogen_bonds_accepted": 0, "angle_from_the_leaving_atom": 120}, {"atoms": "Si2–F3", "group": "F", "length_ang": 1.634, "bond_order": 0.6, "charge": -0.6, "hydrogen_bonds_accepted": 0, "angle_from_the_leaving_atom": 121}, {"atoms": "Si2–F4", "group": "F", "length_ang": 1.698, "bond_order": 0.51, "charge": -0.62, "hydrogen_bonds_accepted": 1, "angle_from_the_leaving_atom": 91}, {"atoms": "Si2–F7", "group": "F", "length_ang": 1.697, "bond_order": 0.52, "charge": -0.63, "hydrogen_bonds_accepted": 0, "angle_from_the_leaving_atom": 92}]}, {"point": "saddle 1", "what": "Between the two ends of its descents, Si2–O10 forms.", "unstable_mode_per_cm": "85i", "that_mode_mostly_changes": ["Si2–O10"], "free_energy_at_25_C_kJ_per_mol": {"ωB97M-V": -14.5, "PBE0-D3(BJ)": -3.4, "r²SCAN-D4": -14.6, "LC-ωPBE-D3(BJ)": -5.0, "CCSD(T)": -6.6, "ωB97M-V in C-PCM": -19.0}, "energy_without_thermal_terms_by_ωB97M-V_kJ_per_mol": -88.6, "centre": "Si2", "centre's_charge": 2.03, "centre's_neighbours": [{"atoms": "Si2–O5", "group": "O(Si), which leaves", "length_ang": 1.682, "bond_order": 0.64, "charge": -1.01, "hydrogen_bonds_accepted": 1}, {"atoms": "Si2–F1", "group": "F", "length_ang": 1.635, "bond_order": 0.58, "charge": -0.61, "hydrogen_bonds_accepted": 0, "angle_from_the_leaving_atom": 109}, {"atoms": "Si2–F3", "group": "F", "length_ang": 1.68, "bond_order": 0.53, "charge": -0.64, "hydrogen_bonds_accepted": 0, "angle_from_the_leaving_atom": 89}, {"atoms": "Si2–F4", "group": "F", "length_ang": 1.695, "bond_order": 0.52, "charge": -0.63, "hydrogen_bonds_accepted": 0, "angle_from_the_leaving_atom": 90}, {"atoms": "Si2–F7", "group": "F", "length_ang": 1.651, "bond_order": 0.58, "charge": -0.61, "hydrogen_bonds_accepted": 0, "angle_from_the_leaving_atom": 145}, {"atoms": "Si2–O10", "group": "OH₂", "length_ang": 2.972, "bond_order": 0.06, "charge": -0.81, "hydrogen_bonds_accepted": 0, "angle_from_the_leaving_atom": 75}]}, {"point": "intermediate 2", "what": "an adduct", "molecules": "Si₂H₅O₂F₄⁻ + 2 H₂O", "free_energy_at_25_C_kJ_per_mol": {"ωB97M-V": -30.3, "PBE0-D3(BJ)": -18.3, "r²SCAN-D4": -32.5, "LC-ωPBE-D3(BJ)": -22.5, "CCSD(T)": -17.6, "ωB97M-V in C-PCM": -34.3}, "energy_without_thermal_terms_by_ωB97M-V_kJ_per_mol": -114.3, "centre": "Si2", "centre's_charge": 1.98, "centre's_neighbours": [{"atoms": "Si2–O5", "group": "O(Si), which leaves", "length_ang": 1.738, "bond_order": 0.55, "charge": -1.02, "hydrogen_bonds_accepted": 1}, {"atoms": "Si2–F1", "group": "F", "length_ang": 1.704, "bond_order": 0.49, "charge": -0.64, "hydrogen_bonds_accepted": 0, "angle_from_the_leaving_atom": 91}, {"atoms": "Si2–F3", "group": "F", "length_ang": 1.698, "bond_order": 0.52, "charge": -0.65, "hydrogen_bonds_accepted": 0, "angle_from_the_leaving_atom": 172}, {"atoms": "Si2–F4", "group": "F", "length_ang": 1.692, "bond_order": 0.51, "charge": -0.65, "hydrogen_bonds_accepted": 0, "angle_from_the_leaving_atom": 90}, {"atoms": "Si2–F7", "group": "F", "length_ang": 1.683, "bond_order": 0.53, "charge": -0.64, "hydrogen_bonds_accepted": 0, "angle_from_the_leaving_atom": 95}, {"atoms": "Si2–O10", "group": "OH₂", "length_ang": 1.944, "bond_order": 0.36, "charge": -0.7, "hydrogen_bonds_accepted": 0, "angle_from_the_leaving_atom": 87}]}, {"point": "saddle 2", "what": "Between the two ends of its descents, H15 moves from O8 to O5, H17 moves from O9 to O8 and H19 moves from O10 to O9.", "unstable_mode_per_cm": "527i", "that_mode_mostly_changes": ["O9–H17", "O8–H17"], "free_energy_at_25_C_kJ_per_mol": {"ωB97M-V": 8.8, "PBE0-D3(BJ)": 12.8, "r²SCAN-D4": -6.0, "LC-ωPBE-D3(BJ)": 11.0, "CCSD(T)": 29.0, "ωB97M-V in C-PCM": 8.4}, "energy_without_thermal_terms_by_ωB97M-V_kJ_per_mol": -68.6, "centre": "Si2", "centre's_charge": 1.96, "centre's_neighbours": [{"atoms": "Si2–O5", "group": "O(Si), which leaves", "length_ang": 1.813, "bond_order": 0.48, "charge": -0.99, "hydrogen_bonds_accepted": 1}, {"atoms": "Si2–F1", "group": "F", "length_ang": 1.712, "bond_order": 0.5, "charge": -0.66, "hydrogen_bonds_accepted": 0, "angle_from_the_leaving_atom": 89}, {"atoms": "Si2–F3", "group": "F", "length_ang": 1.721, "bond_order": 0.48, "charge": -0.65, "hydrogen_bonds_accepted": 0, "angle_from_the_leaving_atom": 89}, {"atoms": "Si2–F4", "group": "F", "length_ang": 1.713, "bond_order": 0.5, "charge": -0.66, "hydrogen_bonds_accepted": 0, "angle_from_the_leaving_atom": 178}, {"atoms": "Si2–F7", "group": "F", "length_ang": 1.698, "bond_order": 0.5, "charge": -0.66, "hydrogen_bonds_accepted": 0, "angle_from_the_leaving_atom": 89}, {"atoms": "Si2–O10", "group": "OH", "length_ang": 1.784, "bond_order": 0.52, "charge": -0.88, "hydrogen_bonds_accepted": 1, "angle_from_the_leaving_atom": 91}], "other_changing_bonds": [{"atoms": "O5–H15", "length_ang": 1.483, "bond_order": 0.2}, {"atoms": "O8–H15", "length_ang": 1.044, "bond_order": 0.62}, {"atoms": "O8–H17", "length_ang": 1.156, "bond_order": 0.47}, {"atoms": "O9–H17", "length_ang": 1.271, "bond_order": 0.37}, {"atoms": "O9–H19", "length_ang": 1.043, "bond_order": 0.63}, {"atoms": "O10–H19", "length_ang": 1.491, "bond_order": 0.21}]}, {"point": "intermediate 3", "what": "an adduct", "molecules": "Si₂H₅O₂F₄⁻ + 2 H₂O", "free_energy_at_25_C_kJ_per_mol": {"ωB97M-V": -8.0, "PBE0-D3(BJ)": 2.6, "r²SCAN-D4": -10.8, "LC-ωPBE-D3(BJ)": -1.0, "CCSD(T)": 6.1, "ωB97M-V in C-PCM": -13.2}, "energy_without_thermal_terms_by_ωB97M-V_kJ_per_mol": -90.4, "centre": "Si2", "centre's_charge": 1.98, "centre's_neighbours": [{"atoms": "Si2–O5", "group": "OH(Si), which leaves", "length_ang": 1.965, "bond_order": 0.34, "charge": -0.84, "hydrogen_bonds_accepted": 0}, {"atoms": "Si2–F1", "group": "F", "length_ang": 1.697, "bond_order": 0.52, "charge": -0.65, "hydrogen_bonds_accepted": 0, "angle_from_the_leaving_atom": 85}, {"atoms": "Si2–F3", "group": "F", "length_ang": 1.707, "bond_order": 0.49, "charge": -0.64, "hydrogen_bonds_accepted": 0, "angle_from_the_leaving_atom": 84}, {"atoms": "Si2–F4", "group": "F", "length_ang": 1.685, "bond_order": 0.53, "charge": -0.64, "hydrogen_bonds_accepted": 0, "angle_from_the_leaving_atom": 176}, {"atoms": "Si2–F7", "group": "F", "length_ang": 1.682, "bond_order": 0.51, "charge": -0.65, "hydrogen_bonds_accepted": 0, "angle_from_the_leaving_atom": 87}, {"atoms": "Si2–O10", "group": "OH", "length_ang": 1.741, "bond_order": 0.58, "charge": -0.9, "hydrogen_bonds_accepted": 1, "angle_from_the_leaving_atom": 89}]}, {"point": "saddle 3", "what": "Between the two ends of its descents, Si2–O5 breaks.", "unstable_mode_per_cm": "63i", "that_mode_mostly_changes": ["Si2–O5"], "free_energy_at_25_C_kJ_per_mol": {"ωB97M-V": -4.2, "PBE0-D3(BJ)": 4.7, "r²SCAN-D4": -6.5, "LC-ωPBE-D3(BJ)": 5.4, "CCSD(T)": 4.6, "ωB97M-V in C-PCM": -10.5}, "energy_without_thermal_terms_by_ωB97M-V_kJ_per_mol": -80.4, "centre": "Si2", "centre's_charge": 2.03, "centre's_neighbours": [{"atoms": "Si2–O5", "group": "OH(Si), which leaves", "length_ang": 2.832, "bond_order": 0.07, "charge": -0.91, "hydrogen_bonds_accepted": 0}, {"atoms": "Si2–F1", "group": "F", "length_ang": 1.676, "bond_order": 0.53, "charge": -0.64, "hydrogen_bonds_accepted": 0, "angle_from_the_leaving_atom": 85}, {"atoms": "Si2–F3", "group": "F", "length_ang": 1.659, "bond_order": 0.57, "charge": -0.61, "hydrogen_bonds_accepted": 0, "angle_from_the_leaving_atom": 73}, {"atoms": "Si2–F4", "group": "F", "length_ang": 1.688, "bond_order": 0.53, "charge": -0.64, "hydrogen_bonds_accepted": 0, "angle_from_the_leaving_atom": 83}, {"atoms": "Si2–F7", "group": "F", "length_ang": 1.638, "bond_order": 0.58, "charge": -0.61, "hydrogen_bonds_accepted": 0, "angle_from_the_leaving_atom": 175}, {"atoms": "Si2–O10", "group": "OH", "length_ang": 1.691, "bond_order": 0.66, "charge": -0.89, "hydrogen_bonds_accepted": 1, "angle_from_the_leaving_atom": 78}]}, {"point": "the products' complex", "molecules": "SiHOF₄⁻ + SiH₄O + 2 H₂O", "free_energy_at_25_C_kJ_per_mol": {"ωB97M-V": -23.9, "PBE0-D3(BJ)": -20.6, "r²SCAN-D4": -27.8, "LC-ωPBE-D3(BJ)": -17.5, "CCSD(T)": -18.7, "ωB97M-V in C-PCM": -31.5}, "energy_without_thermal_terms_by_ωB97M-V_kJ_per_mol": -97.3, "centre": "Si2", "centre's_charge": 2.05, "centre's_neighbours": [{"atoms": "Si2–O5", "group": "OH(Si), which leaves", "length_ang": 3.767, "bond_order": 0, "charge": -0.91, "hydrogen_bonds_accepted": 1}, {"atoms": "Si2–F1", "group": "F", "length_ang": 1.697, "bond_order": 0.52, "charge": -0.65, "hydrogen_bonds_accepted": 0}, {"atoms": "Si2–F3", "group": "F", "length_ang": 1.641, "bond_order": 0.59, "charge": -0.61, "hydrogen_bonds_accepted": 0}, {"atoms": "Si2–F4", "group": "F", "length_ang": 1.693, "bond_order": 0.51, "charge": -0.64, "hydrogen_bonds_accepted": 0}, {"atoms": "Si2–F7", "group": "F", "length_ang": 1.639, "bond_order": 0.59, "charge": -0.61, "hydrogen_bonds_accepted": 0}, {"atoms": "Si2–O10", "group": "OH", "length_ang": 1.657, "bond_order": 0.7, "charge": -0.89, "hydrogen_bonds_accepted": 1}]}], "barrier": {"at_25_C_kJ_per_mol": {"ωB97M-V": 39.6, "PBE0-D3(BJ)": 36.9, "r²SCAN-D4": 26.5, "LC-ωPBE-D3(BJ)": 34.5, "CCSD(T)": 56.2, "ωB97M-V in C-PCM": 42.7}, "range_over_the_methods_kJ_per_mol": 29.7, "that_range_as_percent_of_ωB97M-V's_barrier": 75, "by_ωB97M-V_it_runs": "from intermediate 1 to saddle 2", "its_parts_by_ωB97M-V_kJ_per_mol": {"energy_in_a_vacuum": 116.6, "the_continuum": -83.3, "zero_point_energy": -6.6, "thermal_enthalpy": -9.0, "minus_T_times_entropy": 22.0}, "the_same_rise_by_the_structures'_B3LYP-D4_kJ_per_mol": 33.6}, "rates": [{"celsius": 25, "barrier_by_ωB97M-V_kJ_per_mol": 39.6, "log10_of_the_rate_per_second_with_1_mol_per_L_of_etchant": {"ωB97M-V": 5.8, "PBE0-D3(BJ)": 6.3, "r²SCAN-D4": 8.2, "LC-ωPBE-D3(BJ)": 6.8, "CCSD(T)": 3.0, "ωB97M-V in C-PCM": 5.3}}, {"celsius": 80, "barrier_by_ωB97M-V_kJ_per_mol": 43.1, "log10_of_the_rate_per_second_with_1_mol_per_L_of_etchant": {"ωB97M-V": 6.5, "PBE0-D3(BJ)": 6.8, "r²SCAN-D4": 7.8, "LC-ωPBE-D3(BJ)": 6.8, "CCSD(T)": 4.1, "ωB97M-V in C-PCM": 6.1}}], "no_reactants'_complex": "By ωB97M-V at 25 °C, the lowest that was found lies above both the separate reactants and a saddle or held point that leads on from it, so it's left out, and the path starts from the separate reactants.", "another_path": {"mechanism": "associative: the centre takes a new group, and the bond breaks afterwards", "points": [{"point": "held point 2", "what": "No lower saddle was found for this part, in which Si2–O10 forms and H18 moves from O10 to F7. In its place this is the structure relaxed with Si2–O10 held apart, from which DFT falls to the bonded side when it's let go.", "force_left_on_that_bond_eV_per_ang": 0.09, "free_energy_at_25_C_kJ_per_mol": {"ωB97M-V": 34.9, "PBE0-D3(BJ)": 37.3, "r²SCAN-D4": 32.2, "LC-ωPBE-D3(BJ)": 39.1, "CCSD(T)": 38.0, "ωB97M-V in C-PCM": 36.9}, "energy_without_thermal_terms_by_ωB97M-V_kJ_per_mol": -23.1, "centre": "Si2", "centre's_charge": 2.13, "centre's_neighbours": [{"atoms": "Si2–O5", "group": "O(Si), which leaves", "length_ang": 1.574, "bond_order": 0.81, "charge": -1.02, "hydrogen_bonds_accepted": 0}, {"atoms": "Si2–F1", "group": "F", "length_ang": 1.587, "bond_order": 0.65, "charge": -0.56, "hydrogen_bonds_accepted": 0, "angle_from_the_leaving_atom": 113}, {"atoms": "Si2–F3", "group": "F", "length_ang": 1.587, "bond_order": 0.66, "charge": -0.57, "hydrogen_bonds_accepted": 0, "angle_from_the_leaving_atom": 110}, {"atoms": "Si2–F4", "group": "F", "length_ang": 1.585, "bond_order": 0.66, "charge": -0.56, "hydrogen_bonds_accepted": 0, "angle_from_the_leaving_atom": 114}, {"atoms": "Si2–O10", "group": "OH₂", "length_ang": 3.367, "bond_order": 0, "charge": -0.84, "hydrogen_bonds_accepted": 0, "angle_from_the_leaving_atom": 71}], "other_imaginary_modes_counted_as_real_per_cm": ["14i"]}, {"point": "intermediate 4", "what": "an adduct", "molecules": "Si₂H₄O₂F₃⁻ + HF + 2 H₂O", "free_energy_at_25_C_kJ_per_mol": {"ωB97M-V": -11.5, "PBE0-D3(BJ)": -10.1, "r²SCAN-D4": -14.6, "LC-ωPBE-D3(BJ)": -9.1, "CCSD(T)": -2.6, "ωB97M-V in C-PCM": -18.3}, "energy_without_thermal_terms_by_ωB97M-V_kJ_per_mol": -85.4, "centre": "Si2", "centre's_charge": 2.0, "centre's_neighbours": [{"atoms": "Si2–O5", "group": "O(Si), which leaves", "length_ang": 1.655, "bond_order": 0.68, "charge": -1.03, "hydrogen_bonds_accepted": 0}, {"atoms": "Si2–F1", "group": "F", "length_ang": 1.732, "bond_order": 0.46, "charge": -0.62, "hydrogen_bonds_accepted": 1, "angle_from_the_leaving_atom": 92}, {"atoms": "Si2–F3", "group": "F", "length_ang": 1.699, "bond_order": 0.51, "charge": -0.65, "hydrogen_bonds_accepted": 0, "angle_from_the_leaving_atom": 92}, {"atoms": "Si2–F4", "group": "F", "length_ang": 1.64, "bond_order": 0.59, "charge": -0.6, "hydrogen_bonds_accepted": 0, "angle_from_the_leaving_atom": 118}, {"atoms": "Si2–O10", "group": "OH", "length_ang": 1.676, "bond_order": 0.68, "charge": -0.88, "hydrogen_bonds_accepted": 1, "angle_from_the_leaving_atom": 122}]}, {"point": "saddle 4", "what": "Between the two ends of its descents, Si2–F7 forms, H14 moves from O9 to O8, H15 moves from O10 to O9 and H16 moves from F7 to O10.", "unstable_mode_per_cm": "216i", "that_mode_mostly_changes": ["O10–H16", "F7–H16", "Si2–F7"], "free_energy_at_25_C_kJ_per_mol": {"ωB97M-V": 23.1, "PBE0-D3(BJ)": 30.9, "r²SCAN-D4": 14.0, "LC-ωPBE-D3(BJ)": 29.8, "CCSD(T)": 41.9, "ωB97M-V in C-PCM": 21.6}, "energy_without_thermal_terms_by_ωB97M-V_kJ_per_mol": -51.1, "centre": "Si2", "centre's_charge": 1.95, "centre's_neighbours": [{"atoms": "Si2–O5", "group": "O(Si), which leaves", "length_ang": 1.7, "bond_order": 0.6, "charge": -1.04, "hydrogen_bonds_accepted": 0}, {"atoms": "Si2–F1", "group": "F", "length_ang": 1.695, "bond_order": 0.52, "charge": -0.63, "hydrogen_bonds_accepted": 0, "angle_from_the_leaving_atom": 95}, {"atoms": "Si2–F3", "group": "F", "length_ang": 1.684, "bond_order": 0.52, "charge": -0.64, "hydrogen_bonds_accepted": 0, "angle_from_the_leaving_atom": 98}, {"atoms": "Si2–F4", "group": "F", "length_ang": 1.693, "bond_order": 0.52, "charge": -0.65, "hydrogen_bonds_accepted": 0, "angle_from_the_leaving_atom": 97}, {"atoms": "Si2–F7", "group": "F", "length_ang": 2.146, "bond_order": 0.23, "charge": -0.55, "hydrogen_bonds_accepted": 1, "angle_from_the_leaving_atom": 176}, {"atoms": "Si2–O8", "group": "OH", "length_ang": 1.729, "bond_order": 0.6, "charge": -0.89, "hydrogen_bonds_accepted": 1, "angle_from_the_leaving_atom": 98}], "other_changing_bonds": [{"atoms": "F7–H16", "length_ang": 1.132, "bond_order": 0.41}, {"atoms": "O10–H16", "length_ang": 1.219, "bond_order": 0.41}]}, "intermediate 2", "saddle 2", "intermediate 3", "saddle 3", "the products' complex"], "barrier_at_25_C_kJ_per_mol": {"ωB97M-V": 39.6, "PBE0-D3(BJ)": 41.0, "r²SCAN-D4": 38.1, "LC-ωPBE-D3(BJ)": 39.1, "CCSD(T)": 56.2, "ωB97M-V in C-PCM": 43.3}}, "other_minima": [{"point": "intermediate 5", "what": "an adduct", "molecules": "Si₂H₅O₂F₃ + F⁻ + 2 H₂O", "free_energy_at_25_C_kJ_per_mol": {"ωB97M-V": 2.2, "PBE0-D3(BJ)": 2.0, "r²SCAN-D4": -5.9, "LC-ωPBE-D3(BJ)": 4.0, "CCSD(T)": 12.2, "ωB97M-V in C-PCM": -6.3}, "energy_without_thermal_terms_by_ωB97M-V_kJ_per_mol": -64.3, "centre": "Si2", "centre's_charge": 2.02, "centre's_neighbours": [{"atoms": "Si2–O5", "group": "O(Si), which leaves", "length_ang": 1.65, "bond_order": 0.69, "charge": -1.03, "hydrogen_bonds_accepted": 0}, {"atoms": "Si2–F1", "group": "F", "length_ang": 1.636, "bond_order": 0.59, "charge": -0.6, "hydrogen_bonds_accepted": 0, "angle_from_the_leaving_atom": 124}, {"atoms": "Si2–F3", "group": "F", "length_ang": 1.697, "bond_order": 0.52, "charge": -0.63, "hydrogen_bonds_accepted": 0, "angle_from_the_leaving_atom": 92}, {"atoms": "Si2–F4", "group": "F", "length_ang": 1.638, "bond_order": 0.59, "charge": -0.6, "hydrogen_bonds_accepted": 0, "angle_from_the_leaving_atom": 118}, {"atoms": "Si2–O10", "group": "OH₂", "length_ang": 1.776, "bond_order": 0.51, "charge": -0.79, "hydrogen_bonds_accepted": 0, "angle_from_the_leaving_atom": 90}]}], "ways_into_side_wells": [{"from": "the reactants' complex", "to": "intermediate 5", "point": "held point 3", "what": "No lower saddle was found for this part, in which Si2–O10 forms. In its place this is the structure relaxed with Si2–O10 held apart, from which DFT falls to the bonded side when it's let go.", "force_left_on_that_bond_eV_per_ang": 0.03, "free_energy_at_25_C_kJ_per_mol": {"ωB97M-V": 33.8, "PBE0-D3(BJ)": 38.1, "r²SCAN-D4": 30.9, "LC-ωPBE-D3(BJ)": 37.5, "CCSD(T)": 38.2, "ωB97M-V in C-PCM": 38.5}, "energy_without_thermal_terms_by_ωB97M-V_kJ_per_mol": -27.0, "centre": "Si2", "centre's_charge": 2.13, "centre's_neighbours": [{"atoms": "Si2–O5", "group": "O(Si), which leaves", "length_ang": 1.568, "bond_order": 0.81, "charge": -1.01, "hydrogen_bonds_accepted": 0}, {"atoms": "Si2–F1", "group": "F", "length_ang": 1.59, "bond_order": 0.65, "charge": -0.57, "hydrogen_bonds_accepted": 0, "angle_from_the_leaving_atom": 110}, {"atoms": "Si2–F3", "group": "F", "length_ang": 1.584, "bond_order": 0.66, "charge": -0.56, "hydrogen_bonds_accepted": 0, "angle_from_the_leaving_atom": 115}, {"atoms": "Si2–F4", "group": "F", "length_ang": 1.587, "bond_order": 0.66, "charge": -0.57, "hydrogen_bonds_accepted": 0, "angle_from_the_leaving_atom": 113}, {"atoms": "Si2–O10", "group": "OH₂", "length_ang": 3.369, "bond_order": 0, "charge": -0.86, "hydrogen_bonds_accepted": 0, "angle_from_the_leaving_atom": 76}], "other_imaginary_modes_counted_as_real_per_cm": ["21i"]}], "net_reaction": {"about": "That bond's reaction with the neutral reagent, between separate molecules in the continuum with no explicit water, each at 1 mol/L but for water, which is pure. Against eight measured equilibria, ωB97M-V's net reactions are 28 kJ/mol (109%) too favourable for the four in which HF replaces a borate's OH, and 6 (47%) off on average for the rest. Against the NBS tables (Wagman et al., J. Phys. Chem. Ref. Data 11, Suppl. 2, 1982), ωB97M-V in SMD hydrates a lone HF 14 kJ/mol (43%) too weakly, and a water 4 kJ/mol (16%) too strongly, which by itself makes the side with HF too high.", "smiles": "F + F[Si](F)(F)O[SiH3] >> F[Si](F)(F)F + O[SiH3]", "free_energy_at_25_C_kJ_per_mol": {"ωB97M-V": -10.3, "PBE0-D3(BJ)": -9.0, "r²SCAN-D4": -14.7, "LC-ωPBE-D3(BJ)": -5.9, "CCSD(T)": -10.4, "ωB97M-V in C-PCM": -7.1}, "energy_without_thermal_terms_by_ωB97M-V_kJ_per_mol": -5.2}, "other_saddles_or_held_points": {"about": "These are the structures' own B3LYP-D4 energies, with no thermal terms, above the separate reactants. None is on the paths above.", "list": [{"between": ["intermediate 4", "an adduct"], "is_a_saddle": true, "energy_kJ_per_mol": -40.2, "changing_bonds_ang": ["Si–F 2.15", "F–H 1.12", "O–H 1.24"]}, {"between": ["intermediate 2", "an adduct"], "is_a_saddle": true, "energy_kJ_per_mol": -40.2, "changing_bonds_ang": ["O–H 1.46", "O–H 1.05", "O–H 2.07"]}, {"between": ["intermediate 3", "an adduct"], "is_a_saddle": true, "energy_kJ_per_mol": -39.3, "changing_bonds_ang": ["O–H 2.17", "O–H 1.47", "O–H 1.05"]}, {"between": ["intermediate 5", "intermediate 2"], "is_a_saddle": true, "energy_kJ_per_mol": -25.2, "changing_bonds_ang": ["Si–F 2.74"]}]}, "starts_in_the_search": 9103, "series": ["Si–OSiH₃, with OH or F on the centre, in which what changes is the number of F groups on the centre", "Si–OSiH₃, with F or OSiH₃ on the centre, in which what changes is the number of OSiH₃ groups on the centre", "SiF₃ bound to another Si through O, in which what changes is the group that leaves", "Si–OSiH₃, with F or CH₃ on the centre, in which what changes is the number of CH₃ groups on the centre", "SiF₃ bound to SiH₃ through a bridge, in which what changes is the bridge", "SiF₃–OSiH₃ with each etchant"], "structures_ang": {"the separate cluster": ["F -0.840 -1.371 2.127", "Si -1.008 -0.107 1.184", "F -0.867 1.173 2.108", "F -2.503 -0.129 0.655", "O 0.038 -0.112 0.014", "Si 1.081 0.096 -1.262", "H 1.416 1.532 -1.351", "H 0.395 -0.367 -2.486", "H 2.287 -0.714 -0.989"], "held point 1": ["F -2.113 -0.706 1.321", "Si -2.046 -1.001 -0.236", "F -1.127 -2.276 -0.440", "F -3.507 -1.458 -0.659", "O -1.599 0.242 -1.094", "Si -0.739 1.650 -1.338", "F 0.982 0.004 0.507", "O 1.780 -1.498 -1.456", "O 0.825 -1.688 2.472", "O 2.344 2.126 1.093", "H 0.550 1.347 -1.982", "H -1.576 2.451 -2.262", "H -0.585 2.373 -0.061", "H 1.468 -0.920 -0.706", "H 1.059 -2.130 -1.589", "H -0.092 -1.659 2.780", "H 0.861 -1.031 1.723", "H 1.805 1.317 0.863", "H 1.711 2.857 1.067"], "intermediate 1": ["F 0.578 -1.991 -2.667", "Si -0.131 -1.588 -1.252", "F -1.747 -1.773 -1.092", "F -0.396 -0.024 -1.859", "O 0.776 -0.973 -0.005", "Si 1.554 -1.707 1.269", "F 0.089 -3.178 -0.704", "O 1.093 1.830 0.116", "O -1.317 2.812 0.982", "O -2.602 1.595 -1.193", "H 0.593 -2.431 2.131", "H 2.605 -2.632 0.785", "H 2.181 -0.610 2.041", "H 0.977 0.861 0.007", "H 1.820 1.924 0.750", "H -0.420 2.464 0.746", "H -1.539 2.379 1.821", "H -1.887 0.994 -1.473", "H -2.226 2.048 -0.405"], "saddle 1": ["F -3.199 -0.003 -1.090", "Si -1.571 -0.045 -1.231", "F -1.367 1.598 -0.948", "F -1.522 -1.701 -1.593", "O -0.903 -0.361 0.279", "Si -0.421 -1.769 1.003", "F -1.249 0.244 -2.824", "O 2.474 0.885 0.688", "O 0.086 1.748 1.769", "O 1.366 -0.091 -1.679", "H 0.655 -2.446 0.244", "H 0.103 -1.383 2.336", "H -1.560 -2.700 1.189", "H 2.787 0.155 1.244", "H -0.399 1.112 1.194", "H 1.773 0.258 -0.853", "H 1.675 1.235 1.152", "H -0.148 2.624 1.429", "H 1.424 0.642 -2.309"], "intermediate 2": ["F -0.300 -2.320 -1.120", "Si 0.906 -1.326 -0.442", "F 1.621 -2.710 0.237", "F 2.039 -0.358 0.359", "O 0.034 0.095 -0.930", "Si -1.353 0.226 -1.794", "F 1.851 -1.413 -1.831", "O 0.627 2.432 0.304", "O -0.438 1.013 2.369", "O -0.166 -1.301 1.179", "H -2.517 -0.385 -1.103", "H -1.626 1.678 -1.951", "H -1.238 -0.370 -3.150", "H -0.070 1.648 1.701", "H 1.579 2.567 0.418", "H -0.285 -0.405 1.638", "H -1.369 1.263 2.477", "H 0.163 -1.921 1.849", "H 0.542 1.588 -0.210"], "saddle 2": ["F 2.747 0.603 -0.397", "Si 1.530 -0.392 0.282", "F 1.734 0.383 1.804", "F 2.739 -1.536 0.685", "O 0.299 0.862 -0.162", "Si -0.037 2.250 0.646", "F 1.268 -1.148 -1.216", "O -1.461 0.031 -1.761", "O -1.699 -2.017 -0.500", "O 0.270 -1.445 0.979", "H -0.668 2.009 1.970", "H -1.015 3.003 -0.184", "H 1.158 3.110 0.839", "H -1.091 -0.151 -2.641", "H -0.695 0.429 -1.174", "H -2.519 -2.025 0.020", "H -1.658 -0.975 -1.225", "H 0.017 -1.165 1.869", "H -0.919 -1.827 0.165"], "intermediate 3": ["F 2.737 0.569 -0.399", "Si 1.601 -0.467 0.320", "F 1.714 0.449 1.756", "F 2.820 -1.538 0.776", "O 0.271 0.878 -0.210", "Si -0.078 2.287 0.639", "F 1.320 -1.202 -1.167", "O -1.535 0.112 -1.858", "O -1.781 -2.166 -0.462", "O 0.320 -1.430 1.000", "H -0.681 1.983 1.954", "H -1.061 3.014 -0.198", "H 1.152 3.089 0.790", "H -1.195 -0.084 -2.745", "H -0.410 0.575 -0.916", "H -2.561 -2.190 0.113", "H -1.731 -0.773 -1.442", "H 0.117 -1.191 1.914", "H -1.017 -1.916 0.134"], "saddle 3": ["F -2.021 0.241 -0.046", "Si -1.269 -0.089 -1.507", "F -1.435 -1.705 -1.170", "F -0.247 -0.525 -2.779", "O 0.945 -0.845 0.088", "Si 1.139 -2.469 0.313", "F -2.577 0.214 -2.446", "O 0.881 0.763 2.240", "O -0.352 2.810 0.949", "O -0.434 1.371 -1.335", "H 1.245 -3.094 -1.023", "H 0.014 -3.075 1.069", "H 2.390 -2.741 1.072", "H 0.918 -0.265 0.898", "H 0.280 0.424 2.921", "H 0.219 3.579 0.804", "H 0.424 1.560 1.864", "H 0.269 1.505 -1.986", "H -0.388 2.341 0.075"], "the products' complex": ["F 1.246 1.488 2.583", "Si 1.909 0.878 1.145", "F 1.722 2.356 0.456", "F 2.607 0.316 -0.292", "O -0.214 -1.049 -1.299", "Si 0.373 -0.337 -2.672", "F 3.322 0.601 1.927", "O -2.724 -0.921 -0.127", "O -1.607 -0.382 2.339", "O 0.746 -0.297 1.025", "H -0.589 -0.669 -3.750", "H 0.459 1.138 -2.523", "H 1.711 -0.864 -3.036", "H -0.033 -0.257 1.639", "H -3.227 -0.184 -0.505", "H -1.890 -0.956 -0.653", "H 0.217 -0.802 -0.428", "H -2.103 -0.529 1.495", "H -1.924 0.470 2.675"], "held point 2": ["F -0.352 1.735 1.069", "Si 1.059 1.429 0.411", "F 2.096 2.368 1.162", "F 1.453 -0.055 0.800", "O 1.101 1.709 -1.138", "Si 0.752 1.436 -2.744", "F -1.474 -2.000 1.019", "O 0.818 -3.195 1.205", "O -1.584 -0.371 3.033", "O -1.219 -0.534 -1.103", "H -0.679 1.710 -2.983", "H 1.111 0.047 -3.092", "H 1.589 2.390 -3.503", "H -0.064 -2.731 1.133", "H 1.471 -2.484 1.126", "H -1.288 0.480 2.680", "H -1.542 -0.993 2.253", "H -1.343 -1.088 -0.282", "H -1.905 0.145 -1.047"], "intermediate 4": ["F 0.676 0.604 1.347", "Si 0.212 1.886 0.278", "F -0.162 3.196 -0.738", "F 0.579 2.941 1.480", "O -1.340 1.318 0.198", "Si -2.190 0.081 0.877", "F -0.608 -1.770 -2.697", "O 1.432 -1.289 -1.470", "O 1.298 -2.054 1.160", "O 1.400 1.355 -0.779", "H -3.584 0.193 0.386", "H -1.642 -1.237 0.476", "H -2.190 0.179 2.358", "H 1.396 -1.714 -0.577", "H 1.458 -0.321 -1.263", "H 0.235 -1.567 -2.173", "H 1.481 1.903 -1.574", "H 1.042 -1.127 1.349", "H 0.507 -2.575 1.364"], "saddle 4": ["F 0.753 -1.344 1.627", "Si 0.642 -0.199 0.382", "F -0.967 0.065 0.804", "F 2.085 -0.811 -0.257", "O 1.323 1.076 1.277", "Si 2.030 1.149 2.744", "F -0.181 -1.895 -0.645", "O 0.346 0.669 -1.084", "O -2.019 0.886 -2.225", "O -2.300 -1.612 -1.622", "H 3.200 0.237 2.854", "H 2.509 2.540 2.955", "H 1.085 0.818 3.846", "H -1.119 0.894 -1.781", "H -2.314 -0.636 -1.914", "H -1.201 -1.774 -1.120", "H -2.576 1.483 -1.703", "H -2.375 -2.150 -2.427", "H 1.077 0.603 -1.713"], "intermediate 5": ["F -1.135 2.098 1.377", "Si 0.175 1.385 0.706", "F 1.120 2.696 1.223", "F 1.054 0.382 1.657", "O 0.636 1.580 -0.866", "Si 1.675 2.580 -1.672", "F -2.216 -1.116 1.794", "O -1.343 -3.468 0.906", "O 0.124 -2.101 -0.972", "O -0.900 0.050 0.238", "H 3.059 2.434 -1.161", "H 1.251 3.996 -1.555", "H 1.636 2.175 -3.097", "H -1.700 -2.644 1.324", "H -0.804 -3.889 1.592", "H -0.361 -2.711 -0.360", "H -0.234 -2.284 -1.854", "H -1.558 -0.492 1.026", "H -0.478 -0.673 -0.306"], "held point 3": ["F -1.948 2.227 -2.379", "Si -1.526 1.707 -0.936", "F -2.558 0.556 -0.592", "F -1.820 2.910 0.056", "O -0.021 1.270 -0.932", "Si 1.547 0.800 -0.654", "F -0.125 -1.373 0.671", "O 2.054 -2.414 1.595", "O -0.965 -1.999 -1.701", "O -1.029 0.524 2.179", "H 1.813 0.774 0.796", "H 2.395 1.836 -1.290", "H 1.794 -0.500 -1.301", "H 1.221 -1.996 1.234", "H 2.654 -1.671 1.752", "H -1.902 -1.760 -1.722", "H -0.659 -1.744 -0.785", "H -0.669 -0.209 1.605", "H -0.257 1.063 2.402"]}, "run_times": ["search by a learned potential (OrbMol-v2) plus a model of solvation, 3 runs (10 to 19 atoms): 97 to 1,379 s each on 16 vCPUs (AMD EPYC, Intel Xeon).", "convergence of saddles, with the descents to their ends, by B3LYP-D4 in C-PCM water, in PySCF, 12 runs (19 atoms): 210 to 597 s each on 8 vCPUs (AMD EPYC, Intel Xeon).", "relaxation of the lowest candidates by B3LYP-D4 in C-PCM water, in PySCF, 7 runs (19 atoms): 187 to 574 s each on 8 vCPUs (AMD EPYC, Intel Xeon).", "vibrations by B3LYP-D4 in C-PCM water, in PySCF, 14 runs (19 atoms): 304 to 471 s each on 16 vCPUs (AMD EPYC, Intel Xeon).", "def2-TZVPD single points in PySCF, in four functionals in SMD water, and in ωB97M-V also in C-PCM and a vacuum, 22 runs (2 to 19 atoms): 11 to 671 s each on 4 vCPUs (AMD EPYC, Intel Xeon).", "search by a learned potential (OrbMol-v2) plus a model of solvation, 4 runs (2 to 9 atoms): 11 to 175 s each on 4 vCPUs (AMD EPYC, Intel Xeon).", "relaxation of the lowest candidates by B3LYP-D4 in C-PCM water, in PySCF, 5 runs (2 to 10 atoms): 12 to 149 s each on 4 vCPUs (AMD EPYC, Intel Xeon).", "vibrations by B3LYP-D4 in C-PCM water, in PySCF, 5 runs (2 to 10 atoms): 7 to 130 s each on 4 vCPUs (AMD EPYC, Intel Xeon)."]}